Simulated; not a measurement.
{"material": "amorphous Hf₀.₇Ta₀.₃O₂.₁₅ on monolayer MoS₂", "family": "amorphous insulators on monolayer channels", "design": {"channel": "MoS2", "host": "Hf", "guest": "Ta", "share": 0.3, "nitrogen": 0}, "what": "band alignment of amorphous Hf₀.₇Ta₀.₃O₂.₁₅ and monolayer MoS₂, as the mean of 16 stacks", "method": "A stack is periodic, with one perfect trigonal prismatic sheet of 12 formula units between the two faces of a film of the insulator. The film was melted and quenched alone by the learned potential PET-MAD, with every mass set to 25 u, and four hydrogens on each face, which extra anions balance (two H₂O in an oxide). Restraints kept it within 21 Å, the anions apart, and each hydrogen on an anion near its face. That potential, with D3's dispersion, laid the sheet on the film and set the stack's height. Then r²SCAN+rVV10 relaxed its atoms for up to about eight steps at Γ, and r²SCAN at one other k-point lined up the sheet and the film's middle by the potentials at their atoms. The insulator's edges are medians over 6 cells of the glass alone, which PET-MAD quenched and r²SCAN relaxed. They are from PBE0 with 1/ε∞ of exact exchange, in one snapshot of PET-MAD's zero-point and 300 K vibrations. The sheet is cut from the 2H crystal, as r²SCAN+rVV10 relaxes that. Its edges are the free sheet's in HSE06, each moved as spin–orbit coupling moves r²SCAN's. The code is our DFT code, but for the crystal, the spin–orbit shifts and the glass's ε∞, which are VASP's. The optical permittivity is from r²SCAN in VASP.", "check_against_measurements": {"summary": "This method failed its check, against 20 barriers for holes by photoemission on MoS₂ and WS₂ of one or more layers. A change of insulator was 1.31 eV off (root mean square), where 0.5 was allowed and predicting no change gives 1.28. The values were 1.0 eV off, and the worst, one each of TiO₂ and ZnO, 2.5 eV. Three changes of channel on silica were 0.95 eV off, against 0.57. Six conduction edges by internal photoemission were from 0.4 eV too low to 1.4 eV too high. These figures are from before hydrogen was tethered to the anions in the melt. The channel's gap, which the barrier for electrons subtracts, is unchecked, as are the density, the permittivity and the bonds.", "properties": {}}, "caveats": ["The barriers rest on the dipoles of the film's faces, which the potential and the assumed amount of hydrogen set, and the standard errors leave that out. The potential feels no long-range field, and nothing keeps a film unpolarised. So a stack's barriers are for the film's middle, between faces whose own can differ by 2 eV. An insulator that is grown on a sheet may meet it quite differently, and its screening of the sheet's gap isn't included.", "A stack has a gap if r²SCAN gives it over 0.3 eV at its one k-point. The others are averaged in, and the mean is unsound if they are the majority.", "By our own rule, a cell is partly crystallised if its cations' strongest Bragg peak is over half a perfect crystal's. Glassy ones have 0.15 to 0.4 of it, and some lie between.", "The hybrid's gaps of these glasses can miss those of real films by about 2 eV either way. Silica's is 9.9 eV against a measured 8.9 (Afanas'ev and Stesmans, 2000).", "The quick quench leaves defects in some films, such as molecules of water, or silicon with under four anions."], "against_photoemission": "This very pair wasn't compared. In the check's HfO₂ on multilayer MoS₂, the barrier for holes is 0.19 eV above the median of 2 series of measurements (whose values span 0.2 eV). This design may miss by another amount.", "percent_of_stacks_with_a_gap": 100.0, "channel_gap_ev": 2.088, "values": {"electron_barrier_ev": 1.835, "hole_barrier_ev": 1.841, "insulator_gap_ev": 5.764, "density_g_cm3": 8.324, "optical_permittivity": 4.123}, "standard_errors_of_sampling": {"electron_barrier_ev": 0.132, "hole_barrier_ev": 0.114, "insulator_gap_ev": 0.126, "density_g_cm3": 0.115, "optical_permittivity": 0.044}, "standard_deviation_between_stacks_ev": 0.374, "with_the_glass_edges_from": {"r2scan": {"electron_barrier_ev": 1.24, "hole_barrier_ev": 0.97}, "hse06": {"electron_barrier_ev": 1.649, "hole_barrier_ev": 1.667}, "dielectric_dependent_pbe0_at_rest": {"electron_barrier_ev": 2.012, "hole_barrier_ev": 2.008}}, "partly_crystallised_but_counted_with_the_rest": {"stacks": "0 of 16", "cells_of_the_glass": "0 of 6"}, "estimate_for_four_sheets": {"how": "No such stack was calculated. Four free sheets' edges are placed by the potentials at their outermost sheet's atoms, in the monolayer's line-up. They are from a 6×6 k-mesh, which can widen the gap by about 0.1 eV.", "electron_barrier_ev": 1.843, "hole_barrier_ev": 2.381, "channel_gap_ev": 1.541}, "definitions": "The barrier for holes is the channel's valence edge less the insulator's, and that for electrons is the insulator's conduction edge less the channel's. By our own rule, the glass's valence edge passes over one filled level for every 20 anions, which in oxides usually puts it 0.2 to 0.7 eV under the highest, and with nitrogen can put it further. Its conduction edge passes over up to as many empty levels that are spread over fewer than ten atoms.", "run_times": ["r²SCAN and HSE06 on the channel in our DFT code, 2 runs (3 to 12 atoms): 8 to 30 s each on 16 vCPUs (AMD EPYC, Intel Xeon).", "melt, quench and vibrations of the glass with PET-MAD, 6 runs (104 atoms): 1,465 to 3,469 s each on 4 vCPUs (AMD EPYC, Intel Xeon).", "r²SCAN relaxation of the glass in our DFT code, 6 runs (104 atoms): 164 to 480 s each on 16 vCPUs (AMD EPYC).", "levels of the glass in our DFT code, once with HSE06 and twice with dielectric-dependent PBE0, 6 runs (104 atoms): 425 to 805 s each on 16 vCPUs (AMD EPYC, Intel Xeon).", "melt and quench of the film with PET-MAD, 16 runs (119 atoms): 692 to 2,290 s each on 4 vCPUs (AMD EPYC, Intel Xeon).", "relaxation of the sheet on the film with PET-MAD and D3, 16 runs (155 atoms): 461 to 688 s each on 4 vCPUs (AMD EPYC).", "r²SCAN+rVV10 relaxation of the stack in our DFT code, 16 runs (155 atoms): 71 to 231 s each on 16 vCPUs (AMD EPYC, Intel Xeon)."]}